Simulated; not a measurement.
{"title": "AsH₂* + H* → AsH* + H₂(g), at neighbouring atoms of two dimers in one row (Si–AsH₂ and Si–H) on otherwise H-covered Si(001)-2×1", "sort": "elimination from an adsorbed fragment", "process": "epitaxy on Si from the vapour, or its doping, pretreatment or contamination", "equation": "AsH₂* + H* → AsH* + H₂(g)", "surface": "H-covered Si(001)-2×1: rows of dimers, eight to a cell. Each dangling bond bears H, except at the reacting site. The site is neighbouring atoms of two dimers in one row (Si and Si), of which the first bears AsH₂ and the second H. In the equation, * marks a group on the surface.", "series": [{"series": "elimination from an adsorbed fragment, as the reaction changes (crystal: Si; face: (001)-2×1; cover of the other sites: H; site: neighbouring atoms of two dimers in one row)", "what_changes": "the reaction", "here": "AsH₂* + H* → AsH* + H₂(g), at neighbouring atoms of two dimers in one row (Si–AsH₂ and Si–H)"}, {"series": "elimination from an adsorbed fragment, as the site changes (reaction: AsH₂* + H* → AsH* + H₂(g); crystal: Si; face: (001)-2×1; cover of the other sites: H)", "what_changes": "the site", "here": "at neighbouring atoms of two dimers in one row (Si–AsH₂ and Si–H)"}, {"series": "elimination from an adsorbed fragment, as the crystal changes (reaction: AsH₂* + H* → AsH* + H₂(g); face: (001)-2×1; cover of the other sites: H; site: neighbouring atoms of two dimers in one row)", "what_changes": "the crystal", "here": "Si, at neighbouring atoms of two dimers in one row (Si–AsH₂ and Si–H)"}, {"series": "elimination from an adsorbed fragment, as the site's atoms change (reaction: AsH₂* + H* → AsH* + H₂(g); crystal: Si; face: (001)-2×1; cover of the other sites: H; site: neighbouring atoms of two dimers in one row)", "what_changes": "the site's atoms", "here": "at neighbouring atoms of two dimers in one row (Si–AsH₂ and Si–H)"}], "method": {"slab": "The slab has 7 atomic layers, and was built at the bulk's r²SCAN+rVV10 lattice constants. Its lowest two layers are held, as is the underside's ending of H. The top's reconstruction and cover were chosen, and weren't tested against others. For this record DFT relaxed all but the 64 held atoms of the slab's 162 (Si₁₁₂AsH₄₉), in a periodic cell of 15.37 by 15.37 Å at 90° (2.36 nm²) that is 25 Å high.", "dft": "Plane-wave PAW DFT in our DFT code, with a cutoff of 510 eV (around which the plane waves fade out), the single k-point (0.25, 0.25), Gaussian smearing of 0.02 eV and a dipole correction. Each gas is one molecule in a box, at the same cutoff. Structures were converged on r²SCAN+rVV10's own forces, to 0.03 eV/Å unless a doubt says otherwise, by our optimiser, in which a learned potential only chooses the next point. Each energy is then a single point with a search for lower electronic states, magnetic ones included. The values in HSE06-D3(BJ), rev-vdW-DF2 and RPBE are such single points on r²SCAN+rVV10's structures, and not those methods' own minima or saddles. RPBE has no dispersion term, so can put a state that dispersion binds, as it does a large adsorbed molecule, far too high.", "search": "Paths were searched with the potential PET-MAD (PET-MAD-S 1.6, learned from r²SCAN without spin), with D3(BJ) added. From 4 choices of reacting atoms it relaxed 96 poses with the bonds half made, tried to climb from 13 of them to saddles, and drove the bonds from 10 other starts, and found 17 paths, repeats included. The choices were of these sorts: the group's H leaves with the other site's H; the group's H leaves with the other site's H, and its As atom bonds to that site. 3 of the lowest paths were then tried in DFT. The record gives one that runs downhill from the gas if there is one, and otherwise the lowest, preferring those without side reactions. Each saddle has a negative curvature in DFT, and was followed down on both sides. A lower path, or another reaction altogether, may exist.", "zero_point_terms": "They are harmonic, from the vibrations of 10 atoms at and around the reacting bonds, with all the others held. Each is for r²SCAN+rVV10's own states, and needn't suit a method whose value is between others.", "warnings": "The optimiser's points go through the program's interface for dynamics, which can warn of a trajectory's energy whenever the search jumps to an unrelated structure. A real change of electronic state at a given structure shows against its single point, and is then listed as a doubt."}, "known_errors": ["This sort of step hasn't been checked against measurements. Where 17 of our saddles' energies from the gas were set against experiments, mostly for small molecules on silicon and metals, r²SCAN+rVV10 was off by 0.38 eV on average (70% of their mean size), and too low in 16. On the same structures the error was 0.30 eV (55%) in rev-vdW-DF2, 0.28 eV (51%) in RPBE.", "In 94 random steps of this kind, a second search with two to four times the tries found a path more than 0.1 eV lower, or one with no barrier, in 6, where barriers averaged 1.0 eV. Six slower ones hadn't ended, and neither search can find a mechanism that wasn't among its routes.", "On our structures, mostly of non-metals, VASP's single points repeated 133 of r²SCAN+rVV10's barriers to 0.008 eV on average (1% of their mean size), and 159 reaction energies to 0.012 eV (1%). A finer k-mesh moved such values by under 0.01 eV on average (under 1%), and by 0.17 eV at most.", "Energies are electronic ones, extrapolated to no smearing, with no zero-point, thermal or entropy terms and no spin–orbit coupling. They hold for this slab and coverage, and the slab's size wasn't varied for this case."], "doubts": ["Some of these results are doubtful; see the notes after them."], "reacting_bonds": {"site_and_mechanism": "the group's H leaves with the other site's H", "bonds_to_form": ["H161–H159"], "bonds_to_break": ["As160–H161", "Si15–H159"]}, "outcome": "One saddle was found on the path.", "values": [{"quantity": "barrier", "definition": "The energy of the saddle less that of the surface before the step.", "eV": {"r²SCAN+rVV10": 2.07, "HSE06-D3(BJ)": 2.09, "rev-vdW-DF2": 1.99, "RPBE": 1.96}, "agreement": "The slab's 3 methods with dispersion span 0.10 eV, or 5% of r²SCAN+rVV10's value.", "zero_point_term_to_add_eV": {"r²SCAN+rVV10": -0.09}}, {"quantity": "reverse barrier", "definition": "The energy of the saddle less that of the path's end.", "eV": {"r²SCAN+rVV10": 0.04, "HSE06-D3(BJ)": 0.04, "rev-vdW-DF2": 0.01, "RPBE": 0.09}, "agreement": "The slab's 3 methods with dispersion span 0.03 eV.", "zero_point_term_to_add_eV": {"r²SCAN+rVV10": 0.05}}, {"quantity": "largest rise", "definition": "Each method's own largest rise from one state to a later one, between the reactants and the products, among the states that it calculated. In r²SCAN+rVV10 it's from the surface before the step to the saddle.", "eV": {"r²SCAN+rVV10": 2.07, "HSE06-D3(BJ)": 2.11, "rev-vdW-DF2": 2.02, "RPBE": 1.96}, "agreement": "The slab's 3 methods with dispersion span 0.09 eV, or 4% of r²SCAN+rVV10's value.", "zero_point_term_to_add_eV": {"r²SCAN+rVV10": -0.09}}, {"quantity": "reaction energy", "definition": "The energy of the products apart less that of the surface before the step. It's negative where the step releases energy. The surface after was relaxed from this path's end, and may not be in its lowest form.", "eV": {"r²SCAN+rVV10": 2.05, "HSE06-D3(BJ)": 2.11, "rev-vdW-DF2": 2.02, "RPBE": 1.86}, "agreement": "The slab's 3 methods with dispersion agree on the sign, and span 0.09 eV, or 4% of r²SCAN+rVV10's value. RPBE, without dispersion, has the same sign as r²SCAN+rVV10.", "zero_point_term_to_add_eV": {"r²SCAN+rVV10": -0.17}}, {"quantity": "reaction energy to the lowest product found", "definition": "The same equation's energy, to the lowest product of a separate search over sites and conformers, which a learned potential proposed and DFT relaxed. No path to that product was calculated. This case's series take this value. Its route or site, before it relaxed: the group's H leaves with the other site's H. In it Si15 is bonded to Si27, Si16, Si31 and As160; As160 is bonded to H161, Si15 and Si11.", "eV": {"r²SCAN+rVV10": 1.25, "HSE06-D3(BJ)": 1.29, "rev-vdW-DF2": 1.07, "RPBE": 0.98}, "agreement": "The slab's 3 methods with dispersion agree on the sign, and span 0.22 eV, or 18% of r²SCAN+rVV10's value. RPBE, without dispersion, has the same sign as r²SCAN+rVV10."}, {"quantity": "reaction energy before anything leaves", "definition": "The energy of the path's end less that of the surface before the step.", "eV": {"r²SCAN+rVV10": 2.02, "HSE06-D3(BJ)": 2.05, "rev-vdW-DF2": 1.98, "RPBE": 1.87}, "agreement": "The slab's 3 methods with dispersion agree on the sign, and span 0.07 eV, or 3% of r²SCAN+rVV10's value. RPBE, without dispersion, has the same sign as r²SCAN+rVV10.", "zero_point_term_to_add_eV": {"r²SCAN+rVV10": -0.14}}, {"quantity": "desorption energy of what leaves", "definition": "The energy of the products apart less that of the path's end. It includes the surface's relaxation afterwards, and no barrier to it was searched for.", "eV": {"r²SCAN+rVV10": 0.02, "HSE06-D3(BJ)": 0.06, "rev-vdW-DF2": 0.04, "RPBE": -0.01}, "agreement": "The slab's 3 methods with dispersion agree on the sign, and span 0.04 eV.", "zero_point_term_to_add_eV": {"r²SCAN+rVV10": -0.04}}], "rate_constants": {"about": "log₁₀ of rates in s⁻¹ over one saddle at one site, by harmonic transition-state theory. Each takes its method's energies, and r²SCAN+rVV10's quantum vibrations of the atoms that the zero-point terms cover, with those under 50 cm⁻¹ raised to that. The spread is that of the methods with dispersion. It isn't the whole error, since tunnelling, other paths, anharmonic motion and the other atoms' entropy are left out. None is given where a barrier is too low for the theory, or from a molecule that the method binds by under 3kT. They haven't been checked against measurements, and aren't rates of growth or etching.", "tables": [{"of": "From the surface before the step over the saddle.", "rates": [{"celsius": 400, "log10_per_second": {"r²SCAN+rVV10": -1.1, "HSE06-D3(BJ)": -1.2, "rev-vdW-DF2": -0.5, "RPBE": -0.3}, "spread_in_decades": 0.7}, {"celsius": 600, "log10_per_second": {"r²SCAN+rVV10": 2.5, "HSE06-D3(BJ)": 2.4, "rev-vdW-DF2": 3.0, "RPBE": 3.1}, "spread_in_decades": 0.6}, {"celsius": 800, "log10_per_second": {"r²SCAN+rVV10": 4.8, "HSE06-D3(BJ)": 4.6, "rev-vdW-DF2": 5.1, "RPBE": 5.3}, "spread_in_decades": 0.5}, {"celsius": 1000, "log10_per_second": {"r²SCAN+rVV10": 6.3, "HSE06-D3(BJ)": 6.2, "rev-vdW-DF2": 6.6, "RPBE": 6.7}, "spread_in_decades": 0.4}]}]}, "states": {"about": "All of these are r²SCAN+rVV10's, unless a key names another method. An atom's number is its place in the cell, and a bonded neighbour is any atom within about 1.3 times the sum of the covalent radii, which at a saddle can be a mere contact. Energies count from the surface before the step, with any arriving gas far away. An imaginary wavenumber is from DFT's curvature along a direction that the optimiser's model gave, so its size is a lower limit. Stiff vibrations are the harmonic ones above 1300 cm⁻¹, of the atoms around the reacting bonds alone. Bader's charges are left out where their basins were doubtful, and on a slab with covalent bonds between like atoms, where their signs can mislead. Löwdin's are on another scale, and are too positive by the electrons that their orbitals miss, as their mean shows. Atoms' moments are Hirshfeld's. A slab's gap and edges are those of the whole thin slab at its k-points, surface states and underside included, so they aren't the material's own. Those points omit Γ, so they can overstate even the slab's gap, and serve only to compare states. Where a molecule has no bound empty level, its LUMO is a state of its box. The dipole is the whole cell's, and is positive where its positive end is on top.", "in_order": [{"state": "the surface before the step", "is": "a minimum", "energy_eV": 0.0, "lengths_Å": {"H161–H159": 5.16, "As160–H161": 1.52, "Si15–H159": 1.49}, "stiff_vibrations_per_cm": [2151, 2158, 2162, 2175], "bonded_neighbours_Å": {"Si15": "H159 1.49, Si31 2.36, Si27 2.36, Si16 2.41", "H159": "Si15 1.49", "As160": "H162 1.52, H161 1.52, Si11 2.38", "H161": "As160 1.52"}, "loewdin_charges_e": {"Si15": 0.14, "H159": -0.05, "As160": 0.02, "H161": 0.03, "mean of all atoms": 0.04}, "gap_eV": {"r²SCAN+rVV10": 1.97, "HSE06-D3(BJ)": 2.42}, "band_edges_from_the_vacuum_eV": {"r²SCAN+rVV10": {"highest_filled": -5.35, "lowest_empty": -3.38}, "HSE06-D3(BJ)": {"highest_filled": -5.61, "lowest_empty": -3.18}}, "dipole_e_Å": 0.23}, {"state": "the path's start", "is": "a minimum", "energy_eV": 0.0, "lengths_Å": {"H161–H159": 2.76, "As160–H161": 1.52, "Si15–H159": 1.49}}, {"state": "the saddle", "is": "a saddle", "energy_eV": 2.07, "lengths_Å": {"H161–H159": 0.76, "As160–H161": 2.69, "Si15–H159": 2.67}, "angles_deg": {"As160–H161–H159": 141, "Si15–H159–H161": 138}, "imaginary_wavenumber_per_cm": 96, "stiff_vibrations_per_cm": [2132, 2161, 4148], "bonded_neighbours_Å": {"Si15": "Si27 2.34, Si31 2.34, Si16 2.39", "H159": "H161 0.76", "As160": "H162 1.53, Si11 2.35", "H161": "H159 0.76"}, "loewdin_charges_e": {"Si15": 0.04, "H159": 0.02, "As160": -0.01, "H161": 0.03, "mean of all atoms": 0.04}, "moments_muB": {"cell": 0.0, "As160": 0.71, "Si15": -0.52}, "gap_eV": {"r²SCAN+rVV10": 1.07, "HSE06-D3(BJ)": 1.46}, "dipole_e_Å": 0.13}, {"state": "the path's end", "is": "a minimum", "energy_eV": 2.02, "lengths_Å": {"H161–H159": 0.74, "As160–H161": 3.49, "Si15–H159": 3.59}, "stiff_vibrations_per_cm": [2132, 2161, 4395], "bonded_neighbours_Å": {"Si15": "Si27 2.34, Si31 2.34, Si16 2.40", "H159": "H161 0.74", "As160": "H162 1.53, Si11 2.35", "H161": "H159 0.74"}, "loewdin_charges_e": {"Si15": 0.02, "H159": 0.03, "As160": 0.0, "H161": 0.04, "mean of all atoms": 0.04}, "moments_muB": {"cell": 2.0, "As160": 0.8, "Si15": 0.59}, "gap_eV": {"r²SCAN+rVV10": 1.05, "HSE06-D3(BJ)": 1.47}, "dipole_e_Å": 0.14}, {"state": "the surface after the step", "is": "a minimum", "stiff_vibrations_per_cm": [2133, 2161], "bonded_neighbours_Å": {"Si15": "Si27 2.34, Si31 2.34, Si16 2.40", "As160": "H162 1.53, Si11 2.35"}, "loewdin_charges_e": {"Si15": 0.02, "As160": 0.0, "mean of all atoms": 0.04}, "moments_muB": {"cell": 0.0, "As160": -0.79, "Si15": 0.59}, "gap_eV": {"r²SCAN+rVV10": 1.04, "HSE06-D3(BJ)": 1.48}, "band_edges_from_the_vacuum_eV": {"r²SCAN+rVV10": {"highest_filled": -5.16, "lowest_empty": -4.11}, "HSE06-D3(BJ)": {"highest_filled": -5.33, "lowest_empty": -3.85}}, "dipole_e_Å": 0.14}, {"state": "the leaving gas", "is": "a molecule of H₂", "lengths_Å": {"H161–H159": 0.74}, "stiff_vibrations_per_cm": [4430], "bonded_neighbours_Å": {"H159": "H161 0.74", "H161": "H159 0.74"}, "loewdin_charges_e": {"H159": 0.04, "H161": 0.04, "mean of all atoms": 0.04}, "homo_lumo_gap_eV": {"r²SCAN+rVV10": 10.91, "HSE06-D3(BJ)": 11.49}}]}, "structures": {"about": "Positions in Å of the reacting groups and the atoms that hold them, with the vacuum along +z. The slab is periodic in its plane, so two bonded atoms may be printed a cell apart. The minima and saddles are r²SCAN+rVV10's.", "the path's start": "Si11 8.40 7.69 14.99; Si15 8.40 11.53 14.99; Si16 10.81 11.53 14.99; Si27 7.80 9.61 13.76; Si31 7.80 13.45 13.77; H159 7.87 11.53 16.38; As160 7.61 7.54 17.23; H161 7.85 9.01 17.49; H162 6.17 7.80 16.80", "the saddle": "Si11 8.40 7.67 15.01; Si15 8.43 11.54 14.90; Si16 10.82 11.53 14.98; Si27 7.78 9.60 13.77; Si31 7.78 13.48 13.76; H159 7.29 10.71 17.16; As160 7.58 7.41 17.20; H161 7.17 10.05 17.51; H162 6.15 7.30 16.65", "the path's end": "Si11 8.41 7.68 14.99; Si15 8.42 11.53 14.93; Si16 10.82 11.53 14.98; Si27 7.79 9.60 13.76; Si31 7.79 13.46 13.77; H159 6.17 11.21 17.72; As160 7.58 7.65 17.19; H161 6.02 10.62 18.15; H162 6.15 7.66 16.66"}, "notes_on_the_results": {"doubts": ["On this path the group's As atom doesn't bond to the site that has lost its H. So the path's reaction energy, and any reverse barrier, are those of a form that lies well above the lowest product.", "The total spin changes between the saddle and the path's end. The crossing between the spin states wasn't calculated, and may lie higher or slow the step.", "The total spin changes between the path's end and the products apart. The crossing between the spin states wasn't calculated, and may lie higher or slow the step.", "At the saddle none of the step's own bonds is clearly forming or breaking: each is either well beyond a bond's length or little changed by the unstable mode, in which H161 moves most. So it's either a very loose saddle or that of another motion on the way, such as a group's turning. Values that rest on it are this path's, and a better path may lie lower.", "The program warned of the electronic state or energy of the saddle (changed spin, misaligned moment).", "The program warned of the electronic state or energy of the surface after the step (changed spin, misaligned moment)."]}, "run_times": ["relaxations with the learned potential PET-MAD and D3(BJ) (162 atoms): 45 s on 8 vCPUs (AMD EPYC).", "search for the step's paths with the learned potential PET-MAD and D3(BJ) (162 atoms): 2,898 s on 16 vCPUs (AMD EPYC).", "r²SCAN+rVV10 relaxation in our DFT code, with the learned potential PET-MAD choosing the steps, 3 runs (160 to 162 atoms): 70 to 741 s each on 16 vCPUs (AMD EPYC, Intel Xeon).", "r²SCAN+rVV10 single point in our DFT code, with a search for lower electronic states, 12 runs (160 to 162 atoms): 143 to 759 s each on 16 vCPUs (AMD EPYC, Intel Xeon, Intel Xeon 6975P-C).", "r²SCAN+rVV10 search for saddles and their ends in our DFT code, with the learned potential PET-MAD choosing the steps, 2 runs (162 atoms): 9,706 to 9,905 s each on 16 vCPUs (Intel Xeon).", "r²SCAN+rVV10 relaxation of a molecule in our DFT code, with the learned potential PET-MAD choosing the steps (2 atoms): 41 s on 8 vCPUs (Intel Xeon).", "r²SCAN+rVV10 single point of a molecule in our DFT code, with a search for lower electronic states (2 atoms): 33 s on 8 vCPUs (Intel Xeon).", "rev-vdW-DF2 single point of a molecule in our DFT code, with a search for lower electronic states (2 atoms): 19 s on 8 vCPUs (AMD EPYC 9755).", "RPBE single point of a molecule in our DFT code, with a search for lower electronic states (2 atoms): 9 s on 8 vCPUs (AMD EPYC 9755).", "HSE06-D3(BJ) single point of a molecule in our DFT code, with a search for lower electronic states (2 atoms): 22 s on 8 vCPUs (Intel Xeon).", "rev-vdW-DF2 single point in our DFT code, with a search for lower electronic states, 2 runs (160 to 162 atoms): 67 to 166 s each on 16 vCPUs (AMD EPYC, Intel Xeon).", "RPBE single point in our DFT code, with a search for lower electronic states, 2 runs (160 to 162 atoms): 76 to 90 s each on 16 vCPUs (AMD EPYC, Intel Xeon).", "HSE06-D3(BJ) single point in our DFT code, with a search for lower electronic states, 2 runs (160 to 162 atoms): 554 to 686 s each on 16 vCPUs (AMD EPYC).", "rev-vdW-DF2 single points on 3 structures in our DFT code, with a search for lower electronic states (162 atoms): 499 s on 16 vCPUs (AMD EPYC).", "RPBE single points on 3 structures in our DFT code, with a search for lower electronic states (162 atoms): 906 s on 16 vCPUs (Intel Xeon).", "HSE06-D3(BJ) single points on 3 structures in our DFT code, with a search for lower electronic states (162 atoms): 5,838 s on 16 vCPUs (Intel Xeon).", "r²SCAN+rVV10 force constants by finite differences in our DFT code, 4 runs (160 to 162 atoms): 641 to 4,484 s each on 16 vCPUs (AMD EPYC, Intel Xeon).", "r²SCAN+rVV10 force constants by finite differences in our DFT code (2 atoms): 44 s on 8 vCPUs (AMD EPYC 9755).", "search for the lowest product with the learned potential PET-MAD and D3(BJ) (162 atoms): 191 s on 16 vCPUs (Intel Xeon).", "a run of our DFT code that needed more memory (160 atoms): 1,184 s on 16 vCPUs (AMD EPYC).", "ωB97M-V single point in our DFT code, with a search for lower electronic states (160 atoms): 1,925 s on 32 vCPUs (AMD EPYC 9755)."]}